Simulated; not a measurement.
{"formula": "Ta2Fe3Sn", "space_group": "P6_3/mmc", "property": "magnetic ground state among collinear orders", "method": {"name": "r²SCAN", "program": "dft", "known_error": "On metals of V to Ni other than oxides and halides in our tests, it told rightly whether a magnet has a net moment or is an antiferromagnet in 82 of 96, made strong magnets' net moments 14% too large on average, and gave moments to 13 of 22 that have no magnetic order. Its competing phases and elements may have used any of our builds. Put on one zero, their energies agreed within 0.13 meV per atom in nine of ten, but about one magnetic run in fifty ended in another state."}, "notes": ["The moments are spins alone, and a site's is that within a sphere whose radius is about 0.4 of its atom's shortest bond.", "The values with spin–orbit coupling rest on a further run, with no atom moved and the spins started along c. All the others leave it out.", "r²SCAN puts the magnetic metals Cr, Fe and Co too low in energy beside many of their compounds, so one that has been made can seem unstable, most of all where that element is among its competing phases. r²SCAN puts grey tin, the reference for Sn, about 0.1 eV per atom too far below white tin, the metal (against the real difference in Mehl et al., arXiv:2010.07168). So a metal's formation energy can be about 0.1 eV too high for each Sn atom, as our fit to measured intermetallics also finds, with a wide scatter. That changes its energy above the hull only where elemental Sn is a competing phase.", "Plain r²SCAN's moments in the antiferromagnetic metals that we tested were about right where the measured ones are large, but 1 to 2 μB too high where those are about 2 μB or less. Plain r²SCAN also gives moments, small or large, to many metals that have no magnetic order."], "caution": "Some of these results are doubtful; see the notes after them.", "values": {"magnetic_order": "antiferromagnetic", "kind_of_order_is_decided_in_this_method": true, "net_moment_μB_per_formula_unit": 0.0, "site_moments_μB": {"Ta": [0.19, -0.19], "Fe": [2.5, -2.5]}, "with_spin_orbit": {"sizes_of_spin_moments_μB": {"Ta": 0.18, "Fe": 2.5}}, "without_it_on_the_same_k_points": {"sizes_of_spin_moments_μB": {"Ta": 0.18, "Fe": 2.5}}, "list_of_orders": [{"order": "the ground state's order (spins opposed in none of the Fe–Fe pairs at 2.34 Å, none at 2.62 Å and all at 4.45 Å)", "energy_meV_per_magnetic_atom": -23}, {"order": "spins opposed in none of the Fe–Fe pairs at 2.34 Å, none at 2.62 Å and half at 4.45 Å", "energy_meV_per_magnetic_atom": -9.9}, {"order": "parallel spins", "energy_meV_per_magnetic_atom": 0}, {"order": "spins opposed in none of the Fe–Fe pairs at 2.34 Å, 2/3 at 2.62 Å and 2/3 at 4.45 Å", "energy_meV_per_magnetic_atom": 58}]}, "structure": {"cell": {"a": 4.963, "c": 8.401}, "sites": [["Ta", "4f", "1/3", "2/3", 0.0675], ["Fe", "6h", 0.8237, 0.6474, 0.25], ["Sn", "2a", 0, 0, 0]], "relaxed_in": "r²SCAN", "starting_structure": "a guess, made by putting other elements into a structure that a learned potential had relaxed, and scaling its cell"}, "ground_state": {"method": "r²SCAN", "program": "dft", "energy_above_hull_meV_per_atom": 49}, "notes_on_the_results": {"notes": ["By their coarse meshes of k-points, the list's energies can be several meV off.", "Spins are parallel out to 4.30 Å, and opposed in all of the Fe–Fe pairs at 4.47 Å and in none at 4.96 Å. The spins form alternating (001) layers, 4.2 Å apart.", "This is the lowest state found from 19 collinear starts. The list's distances and energies, per Fe, are from rougher runs with fewer k-points, on the structure relaxed from parallel spins. With the two compared states relaxed and with the full k-points, this state lies 25 meV per Fe below parallel spins. The list leaves out further states, from +80 up."]}}